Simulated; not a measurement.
{"step": "Cu(hfac)(cod)* → Cu(hfac)* + cod*", "covered_by": "hfac*, 3 in the cell, or 1.6 a nm²", "abbreviations": {"cod": "1,5-cyclooctadiene, C8H12", "hfac": "hexafluoroacetylacetonate, C5HO2F6"}, "face": "θ-CuAl₂(001)", "about": "Part of a network of reactions for the thermal atomic layer deposition of CuAl2 on itself. The slab was cut from the crystal at rev-vdW-DF2's lattice (a = 6.044, c = 4.870 Å), and is 7.1 Å thick, with its lowest 55% of atoms held and Al outermost. In rev-vdW-DF2 it had the lowest surface energy of 29 endings of 9 low-index faces that aren't polar, each in its smallest cell, at chemical potentials midway between those of the film's equilibria with its two neighbouring solids. In rev-vdW-DF2's tests of this slab with Cl, CO and an adatom, a finer k-mesh than the energies' moved an energy of adsorption by up to 0.07 eV (5.8%), a wider cell (where the site was the same) by 0.02 eV (1.8%), and more held layers by 0.10 eV (8.0%), where the percentages are of those energies' mean size. The film is taken to be this form of the crystal, though it may grow in another, or be amorphous.", "method": "Plane-wave PAW DFT in our DFT code. rev-vdW-DF2 made the structures and vibrations, from starts that learned potentials proposed, and r²SCAN+rVV10, optB88-vdW and RPBE are single points on those structures. optB88-vdW is close kin to rev-vdW-DF2, so their agreement shows little. RPBE has no dispersion, so it binds large fragments too weakly, to the slab and to each other. A star marks what is adsorbed. Energies are electronic, with no zero-point energy unless they say so. PET-MAD ran with D3 dispersion. The slab is Al80Cu30, with its lowest 60 atoms held, in a cell of 1.83 nm² by 27.5 Å, with a dipole correction. Its k-mesh is 2×2 shifted for structures and 3×3 for energies, which are extrapolated from a Gaussian smearing of 0.2 eV. Each energy had a search for lower electronic states. rev-vdW-DF2's also tested for a magnet, and the other methods have spin only where it found one. In a bond or a structure the slab's atoms are marked (s) and the layer's (l), and z is from the slab's highest atom under the layer alone. Atoms count as bonded within 1.22 times the sum of their covalent radii plus 0.1 Å, and hollows of different stacking aren't told apart. Wavenumbers are with the slab held still, so by the reduced mass the stretch of a bond to one of its atoms is too low, by up to about half where that atom is much the lighter. The layer is held still too, so the stretch of a heavy atom's bond to one of its light atoms can be several times too low. The layer's copies are spectators, and whatever the equation names is added to them. Every structure has that same count, which stay whole on the slab but are arranged anew, and its energy is taken against the layer alone, as its own search arranged it, which needn't be the lowest way. What is added can squeeze the spectators into the rest of a small cell, which can cost more than on a wide face at this coverage. Only a metal atom that is added, bare or in a complex, may bond to spectators, and not if one of its ligands is their like. Any other bond to one counts as another species, and so as another step. Whether such a layer would form, or last at a process's temperature, isn't tested here. Each reactant and product is at its lowest found, in a cell of its own with the whole layer. But Cu(hfac)(cod)* was sought by landing the free molecule, so a lower form may lie behind a barrier. A path may pass through such a form, and the values still count from the given one.", "the_layer_alone_in_rev-vdW-DF2": {"copies_by_their_bonds": {"C to 1 Al; O to 1 Al; O to 2 Al": 1, "C to 1 Al; O to 2 Al (×2)": 1, "C to 1 Al (×2); C to 2 Al; O to 2 Al (×2)": 1}, "it_rebuilds_the_face": "It moves atoms of the slab by up to about 1.0 Å."}, "search": "The learned potential PET-MAD began 32 scans, tried tops in 80 further arrangements of the spectators, and refined the lowest. Another search began from a low pose of Cu(hfac)(cod)* that DFT had relaxed. DFT tried only the lowest few paths, and a lower one may exist. Moves between sites, of the spectators too, are taken to be faster than the step.", "known_errors": ["Against 15 barriers of small molecules on Ru, Rh, Ir and NiAl, derived from measurements (three are those of functionals that match molecular beams, one of them RPBE), the mean absolute error was 0.41 eV (46% of the mean size) in rev-vdW-DF2, 0.50 (55%) in r²SCAN+rVV10, 0.35 (39%) in optB88-vdW and 0.16 (18%) in RPBE. On average rev-vdW-DF2 put the 7 from the gas 0.56 eV (77%) too low, the 5 splittings on the surface 0.29 eV (31%) too low and the 3 recombinations 0.28 eV (22%) too high. In rev-vdW-DF2, 29 differences between them of over 0.2 eV (0.87 on average) were 58% off, and 86% had the right sign. So rev-vdW-DF2 missed our pass mark (0.2 eV and 25%, with differences under 50% off and 85% right in sign). RPBE met it. Trends between faces are barely tested. No measured case had a halogen, a precursor or a large ligand, or was on Mo or a silicide.", "In all 26 whole reactions that were checked against tabulated enthalpies (of metal halides, carbonyls and RuO₄), all four methods put the way from the gaseous precursor to the film too far uphill, by a mean 1.6 to 1.9 eV a molecule (47% to 57% of the mean size). Their spread doesn't show this error, and how it's shared among the steps is unknown.", "That check is of clean faces. Among spectators only two values were checked, water's binding among O on Ru and CO's barrier to burning among O on Rh (with 0.44 of a layer, against the measured 0.5), and the mean absolute error was 0.18 eV (20% of the mean size) in rev-vdW-DF2, 0.33 (37%) in r²SCAN+rVV10, 0.18 (21%) in optB88-vdW and 0.27 (30%) in RPBE. These are too few for a pass.", "A lower arrangement may exist. A fragment that is no step's reactant has seldom had such a start.", "Of 161 random states and tops on covered faces, a search twice as long from another seed found one lower by over 0.1 eV for 29 (18%), by 1.12 eV at most, and only a higher one for 25. It found one for 1 of the 2 that had none.", "In 14 random cases with no spin in the narrower cells, VASP's r²SCAN+rVV10 gave the saddles' heights over their two ends within 0.008 eV of this program's on average (1.0% of their mean size), and 0.04 eV at worst."], "outcome": "The top is a saddle that was converged on DFT's forces, with a negative curvature along its mode. DFT relaxations from its two sides gave the structures before and after it. Those could stop at 0.05 eV/Å, so either may be a shelf and no true minimum.", "top_above_the_reactants_eV": {"covered": {"r²SCAN+rVV10": 1.24, "optB88-vdW": 0.99, "RPBE": 0.55}}, "top_above_the_free_molecule_eV": {"covered": {"r²SCAN+rVV10": -1.67, "optB88-vdW": -2.05, "RPBE": 0.94, "signs": "differ, but only by RPBE's"}, "clean": {"r²SCAN+rVV10": -2.39, "optB88-vdW": -2.69, "RPBE": -0.22}}, "rise_of_the_top_from_the_clean_face_eV": {"r²SCAN+rVV10": 0.71, "optB88-vdW": 0.64, "RPBE": 1.16, "signs": "agree"}, "entrance": "PET-MAD pressed the molecule through the layer onto the slab and lifted it off in several ways, and DFT relaxed only the highest point of the lowest one or two, with the height of its centre held and springs that keep its bonds from stretching far, which can raise it. A point whose layer then moved by over 0.8 Å is passed over, so the easiest way in may be lower. It lay 3.1 Å from the slab, and at -0.69 eV against the free molecule in rev-vdW-DF2. So no clear barrier over the gas was seen, but the potential may hide one further in. The layer moved by up to 0.4 Å in that relaxation, so a point further in may lie higher.", "rates": {"about": "By transition-state theory, at kT/h over the highest in free energy of the top and the two sides, with no tunnelling, diffusion or count of equivalent paths. Where two fragments meet, a constant is per site, and is to be multiplied by both coverages. The adsorbate's atoms vibrate harmonically on a rigid slab, with imaginary modes and those under 50 cm⁻¹ raised to that, which understates the entropy of what is loosely bound. They leave out the layer's own vibrations and the entropy of its arrangements. The products apart have no energy here, so no rise to them is counted.", "°C": [200, 300, 400], "forward": {"rev-vdW-DF2_zero_point_change_to_the_top_eV": -0.05, "rev-vdW-DF2_prefactor_over_the_top_at_300_°C_per_s": "5.3e+13", "log10_rate_constant_per_s": {"rev-vdW-DF2": [3.1, 5.0, 6.3], "r²SCAN+rVV10": [1.0, 3.2, 4.8], "optB88-vdW": [3.6, 5.4, 6.7], "RPBE": [8.4, 9.3, 10.0], "range": [7.4, 6.1, 5.2], "range_without_RPBE": [2.6, 2.2, 1.9]}}, "from_the_gas": {"about": "Of an ideal gas that is trapped at every collision, and then either leaves or takes this step, on 15 sites a nm². It assumes a free way to where the path begins, which may be a ready hole in the layer, so the real chance may be orders of magnitude lower.", "collisions_per_site_and_s_at_10_Pa": [4100.0, 3800.0, 3500.0], "log10_chance_per_collision_if_the_way_in_is_free": {"rev-vdW-DF2": [0.0, 0.0, 0.0], "r²SCAN+rVV10": [0.0, 0.0, 0.0], "optB88-vdW": [0.0, 0.0, 0.0], "RPBE": [-16.7, -14.8, -13.5], "range": [16.7, 14.8, 13.5], "range_without_RPBE": [0.0, 0.0, 0.0]}}}, "in_rev-vdW-DF2": {"apart": {"Cu(hfac)(cod)*": "Cu to 3 Al; O to 1 Al (×2); C to 1 Al"}, "along_the_path": {"before": {"eV_against_the_top_on_the_structures_mesh": -0.96, "parting_Cu1–C2_Å": 2.16, "bonded": "Cu to 3 Al; O to 1 Al (×2); C to 1 Al"}, "top": {"eV_against_the_top_on_the_structures_mesh": 0.0, "parting_Cu1–C2_Å": 4.05, "bonded": "Cu to 4 Al and 1 Cu; O to 1 Al (×2); C to 1 Al"}, "after": {"eV_against_the_top_on_the_structures_mesh": -1.13, "parting_Cu1–C2_Å": 5.22, "bonded": "Cu to 6 Al and 2 Cu; O to 1 Al (×2); C to 1 Al"}}, "at_the_top": {"bonds_to_the_slab_Å": {"Cu1–Al(s)": [2.3, 2.37, 2.38, 2.86], "Cu1–Cu(s)": [2.6], "O22–Al(s)": [1.77], "C23–Al(s)": [2.15], "O27–Al(s)": [1.83]}, "own_bonds_Å": {"C2–C4": 1.34, "C4–C6": 1.5, "C6–C9": 1.54, "C9–C12": 1.5, "C12–C14": 1.34, "C14–C16": 1.5, "C2–C19": 1.51, "C16–C19": 1.54, "O22–C23": 1.41, "C23–C24": 1.48, "C24–C26": 1.35, "C26–O27": 1.36, "C26–C28": 1.52, "C28–F29": 1.35, "C28–F30": 1.35, "C28–F31": 1.39, "C23–C32": 1.53, "C32–F33": 1.37, "C32–F34": 1.36, "C32–F35": 1.36}, "bader_charge_e": "not given, as its basins were doubtful", "work_function_eV": {"the_layer_alone": 5.11, "with_it": 5.03}, "wavenumbers_cm-1": "54i 30 36 45 48 54 58 64 67 70 74 88 96 103 103 141 157 164 200 203 214 227 238 251 261 305 317 333 340 353 361 371 456 459 485 487 497 511 547 603 615 636 639 645 680 698 717 718 783 793 816 836 847 859 884 896 940 963 965 986 987 989 1004 1028 1061 1070 1070 1076 1118 1137 1162 1173 1178 1190 1218 1227 1255 1263 1299 1307 1340 1346 1347 1387 1390 1416 1420 1439 1478 1606 1660 1668 2895 2902 2949 2952 2958 2959 2992 3007 3017 3027 3036 3043 3108", "to_the_nearest_spectators_Å": ["H25–F(l) 2.40", "F33–F(l) 2.67", "H17–F(l) 2.75"], "structure_Å": "Cu1 0.00 0.00 -0.16; C2 -0.06 -0.62 3.85; H3 -0.43 -0.80 2.83; C4 1.01 0.19 3.96; H5 1.40 0.60 3.03; C6 1.75 0.65 5.19; H7 2.82 0.69 4.94; H8 1.47 1.70 5.40; C9 1.58 -0.19 6.48; H10 2.22 0.27 7.25; H11 0.56 -0.11 6.86; C12 1.99 -1.62 6.30; H13 3.03 -1.85 6.55; C14 1.25 -2.64 5.84; H15 1.74 -3.62 5.78; C16 -0.18 -2.65 5.38; H17 -0.25 -3.36 4.54; H18 -0.81 -3.10 6.18; C19 -0.82 -1.32 4.94; H20 -1.84 -1.53 4.58; H21 -0.96 -0.66 5.81; O22 -2.60 0.15 1.13; C23 -3.18 1.39 1.47; C24 -2.27 2.43 1.99; H25 -2.75 3.15 2.64; C26 -0.93 2.60 1.84; O27 -0.05 1.90 1.08; C28 -0.25 3.71 2.63; F29 0.83 3.27 3.30; F30 -1.07 4.31 3.52; F31 0.20 4.73 1.80; C32 -4.22 1.11 2.56; F33 -4.95 2.23 2.82; F34 -3.67 0.71 3.73; F35 -5.08 0.12 2.19; Al(s) -0.24 0.43 -2.98; Cu(s) 1.97 0.55 -1.76; Al(s) 0.19 2.31 -0.69; Al(s) -2.32 -0.39 -0.53; Al(s) 1.51 -1.69 -0.50; Al(s) -4.06 2.05 -0.37; F(l) -3.87 5.10 3.51; F(l) -7.36 1.14 3.22; F(l) 1.56 -3.40 2.47"}}, "notes": ["Cu(hfac)(cod)* is bound differently on the clean face (Cu to 1 Al; O to 1 Al; C to 1 Al; O to 2 Al), so the two faces' values are of unlike states.", "Past the top further bonds part, to give Cu* + cod* + hfac*, so the path doesn't end at the equation's products.", "In RPBE the reactant lies above the free molecule at this structure, so barriers and rates from that state mean little there."], "doubts": ["Some of these results are doubtful; see the notes after them."], "notes_on_the_results": {"doubts": ["Cu(hfac)(cod)*, with the layer, moves an atom of the slab by about 0.82 Å, so it doesn't simply lie on the face as that was cut.", "In rev-vdW-DF2 1 of 7 starts of Cu(hfac)(cod)* didn't stay as they were. The lowest of those became Cu(cod)* + hfac*, 0.78 eV above the given state, which may be short-lived.", "On PET-MAD 18 of 112 starts of Cu(hfac)(cod)* broke up, so it may split where it reaches the slab, as most of those starts put it in a ready hole in the layer. Its state is only the lowest that stayed whole.", "In rev-vdW-DF2 4 of 5 starts of Cu(hfac)(cod)* on the clean face didn't stay as they were. The lowest of those became Cu(cod)* + hfac*, 0.62 eV below the given state, which may be short-lived.", "On PET-MAD 19 of 112 starts of Cu(hfac)(cod)* on the clean face broke up, so it may split as it lands. Its state is only the lowest that stayed whole.", "The top, with the layer, moves an atom of the slab by about 0.96 Å, so it doesn't simply lie on the face as that was cut."]}, "run_times": ["a search for a fragment's layers with the learned potential PET-MAD (208 atoms): 3,384 s on 16 vCPUs (AMD EPYC).", "anneals by molecular dynamics, and relaxations with a learned potential, and not DFT (152 atoms): 115 s on one shared H100.", "relaxations with a learned potential, and not DFT (152 atoms): 2 s on one shared H100.", "rev-vdW-DF2 relaxation of a slab in our DFT code, 5 runs (152 atoms): 135 to 537 s each on 16 vCPUs (AMD EPYC, Intel Xeon).", "rev-vdW-DF2 single point on a slab in our DFT code, with a search for lower electronic states, 2 runs (152 atoms): 69 to 231 s each on 16 vCPUs (AMD EPYC).", "a search for a fragment's poses with the learned potential PET-MAD (145 atoms): 3,083 s on 16 vCPUs (AMD EPYC).", "a search for a step's saddles with the learned potential PET-MAD, 3 runs (145 to 187 atoms): 2,809 to 4,625 s each on 16 vCPUs (AMD EPYC, Intel Xeon).", "a search for a fragment's poses among spectators with the learned potential PET-MAD (187 atoms): 4,496 s on 16 vCPUs (AMD EPYC).", "rev-vdW-DF2 search for a saddle and its ends in our DFT code, with the learned potential PET-MAD choosing the steps, 3 runs (187 atoms): 4,955 to 7,143 s each on 16 vCPUs (AMD EPYC, Intel Xeon).", "a run of our DFT code that needed more memory, 2 runs (152 to 187 atoms): 260 to 283 s each on 16 vCPUs (AMD EPYC).", "rev-vdW-DF2 single point on a slab in our DFT code, with a search for lower electronic states, 2 runs (152 to 187 atoms): 198 to 236 s each on 32 vCPUs (AMD EPYC).", "r²SCAN+rVV10 single point on a slab in our DFT code, with a search for lower electronic states, 2 runs (152 to 187 atoms): 299 to 349 s each on 16 vCPUs (AMD EPYC).", "optB88-vdW single point on a slab in our DFT code, with a search for lower electronic states, 2 runs (152 to 187 atoms): 121 to 183 s each on 16 vCPUs (AMD EPYC, Intel Xeon).", "RPBE single point on a slab in our DFT code, with a search for lower electronic states, 2 runs (152 to 187 atoms): 83 to 151 s each on 16 vCPUs (AMD EPYC, Intel Xeon).", "rev-vdW-DF2 relaxation of a held top in our DFT code, with the learned potential PET-MAD choosing the steps (187 atoms): 121 s on 16 vCPUs (AMD EPYC).", "rev-vdW-DF2 force constants of an adsorbate by finite differences in our DFT code, 6 runs (187 atoms): 997 to 2,686 s each on 16 vCPUs (AMD EPYC, Intel Xeon)."]}